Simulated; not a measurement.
{"material": "amorphous SiO₂/largely crystalline HfO₂ with an oxide layer of 50% Be and 50% P", "family": "dipole layers between amorphous silica and largely crystalline hafnia", "design": {"dopant": "Be", "codopant": "P", "share": 50}, "added_cations_1e14_per_cm2": {"Be": 3.63, "P": 3.63}, "method": "Learned potentials made this structure. NEP89 quenched the two films, and PET-MAD relaxed them, and then, with every mass set to 25 u, melted the middle of the stack at 5000 K, held it at 3200 K for 4.5 ps, cooled it to 1400 K in 9 ps and then to 100 K, and relaxed it. r²SCAN at 500 eV (PAW, Γ point, dipole correction) then relaxed it for up to 12 steps, towards 0.12 eV/Å. Atoms tagged 0 stayed where the potentials put them, and those tagged 2 moved as one body. The undoped stacks' and crystalline oxides' values were calculated beforehand in the DFT code, with the same PAW files. A threshold shift is the vacuum step of a blank, which is the same stack with a layer of HfO₂, less this stack's. In trials with P alone, no chain of bonds joined the silica to the hafnia in 3 of 16 cells. The shift of such a cell is that of two separate faces with the oxide between them, and not of a bonded gate stack.", "check_against_measurements": "This method missed its check: for six elements, differences between mean shifts were 0.32 V off, where 0.25 was allowed and predicting no change gives 0.44. That supports a large change's direction, and not its size. The other quantities are unchecked. No measured shift was compared for Be. No measured shift was compared for P.", "limits": "There is no silicon channel, gate metal or fixed charge, and the layer was put at the interface by hand. The potentials have no explicit long-range electrostatics. PET-MAD's energies favour large dipoles more than r²SCAN's do, so it probably exaggerates differences between layers. The slab's free faces can set its gap. The melt's height is fixed by an assumed volume for each oxide, which the added thickness mostly repeats.", "note": "This is one small glass. Its step scatters from glass to glass by 0.6 to 1.2 V, depending on the layer, so only the mean of many is a prediction. A state's shares are as the DFT code divides it among the atoms, and another division would give other shares.", "zero_of_the_shifts": "The blank only adds HfO₂ to HfO₂, which should shift nothing, yet its vacuum step lies 0.26 ± 0.05 V from that of the stack with no layer, for an unknown cause. So the zero of these shifts is unsure by about that much, and those from the blank were mostly more negative than the measured ones. This layer's mean shift is negative from the blank and positive from the stack with no layer, so the calculation doesn't show which way it moves a threshold.", "threshold_shift_of_all_cells_V": {"mean": -0.254, "standard_error": 0.106, "cells": 126, "mean_from_the_stack_with_no_layer": 0.026}, "r2SCAN": {"vacuum_step_hafnia_less_silica_eV": -3.948, "slab_gap_eV": 2.332, "highest_filled_state_shares": {"Si": 0.04, "O": 0.96, "Hf": 0.0, "P": 0.0, "Be": 0.0}, "lowest_empty_state_shares": {"Si": 0.0, "O": 0.39, "Hf": 0.61, "P": 0.0, "Be": 0.0}, "threshold_shift_V": 1.806, "largest_force_left_eV_per_angstrom": 0.258, "dopants": {"Be": {"effective_coordination_number": 2.68, "oxygen_bond_angstrom": 1.543, "share_of_its_oxygens_on_Si": 0.55, "share_of_its_oxygens_on_Hf": 0.18}, "P": {"effective_coordination_number": 3.87, "oxygen_bond_angstrom": 1.537, "share_of_its_oxygens_on_Si": 0.27, "share_of_its_oxygens_on_Hf": 0.47}}, "Si_O_Si_bridges": 44, "oxygens_on_one_Si": 9, "O_O_bonds": 0}, "structure_from_the_learned_potentials": {"cell_angstrom": [10.5, 10.5, 29.0], "elements": "Si Si O O O Si O Si Si O O Si O O Si O O O O O O Si O O Si Si Si Si O O O Si O O O O Si O Si O O O O O Si O O O Si O O Si O Si O O Si O O O Si O Si O O O O O Si O Si O Hf O Hf O O O O O O O O O Hf Hf Hf Hf O O O O O O O Hf Hf Hf O O O O O Hf Hf O O O O Hf O Hf O O O Hf O Hf Hf O Hf O O Hf O O O O Hf Hf Hf O Hf O O O O O Hf O Hf O O O O O P O O O Be Be O Be O O P O P O O P O O O Be", "tags": "1101001110111000010010110100001001100010000000110111110001011111001110111111111111212121212221121122212222212222121221221212122121211121211112221111111111111111111111", "positions_angstrom": [[10.211, 5.586, 12.309], [5.76, 7.53, 9.555], [6.332, 1.3, 5.192], [3.798, 4.137, 11.903], [5.314, 8.679, 8.4], [4.929, 1.329, 6.046], [3.956, 8.442, 11.894], [8.696, 4.292, 10.398], [3.714, 1.031, 13.923], [9.841, 3.925, 6.92], [7.392, 4.449, 11.363], [7.115, 1.301, 12.206], [5.818, 2.271, 11.787], [1.359, 10.039, 5.439], [8.41, 9.022, 7.386], [3.289, 8.158, 5.619], [5.456, 6.79, 6.416], [9.627, 5.582, 10.769], [3.045, 9.826, 7.632], [9.927, 9.384, 6.957], [4.518, 6.548, 9.96], [8.284, 3.799, 7.381], [10.092, 0.7, 9.694], [0.637, 4.856, 18.244], [10.483, 0.13, 6.084], [9.798, 8.589, 12.756], [7.74, 1.018, 5.967], [6.879, 6.454, 7.11], [4.402, 2.863, 6.126], [0.426, 1.409, 6.954], [1.765, 2.67, 11.002], [3.821, 6.833, 6.398], [3.861, 0.31, 5.356], [6.132, 4.263, 13.525], [9.033, 4.899, 13.304], [8.003, 7.577, 6.781], [0.567, 2.962, 7.346], [3.082, 6.84, 7.877], [0.255, 2.11, 10.391], [7.867, 2.301, 6.953], [8.279, 9.181, 8.978], [9.19, 0.723, 5.213], [6.716, 6.516, 8.729], [3.444, 5.372, 5.772], [4.472, 10.071, 8.405], [1.948, 3.514, 6.771], [7.984, 2.425, 13.056], [4.154, 10.402, 9.962], [2.856, 9.693, 6.002], [10.44, 7.108, 12.768], [9.534, 3.044, 10.949], [3.43, 5.777, 9.073], [6.345, 8.049, 10.951], [7.737, 4.003, 12.878], [8.104, 3.951, 8.973], [0.556, 2.949, 8.964], [3.469, 4.04, 6.722], [2.006, 10.186, 11.479], [7.447, 10.14, 6.748], [6.768, 0.131, 13.213], [4.941, 3.296, 12.669], [4.222, 0.4, 12.545], [2.233, 4.181, 11.329], [1.146, 4.824, 12.38], [3.98, 4.497, 8.227], [5.157, 0.792, 7.58], [2.289, 5.227, 10.072], [7.755, 0.637, 10.857], [3.638, 9.915, 11.417], [7.414, 4.981, 6.685], [8.909, 10.175, 10.179], [9.488, 9.105, 11.258], [7.528, 6.401, 19.816], [4.178, 0.351, 15.269], [7.534, 1.114, 19.625], [2.052, 0.967, 13.699], [0.553, 2.326, 18.059], [7.151, 7.122, 17.887], [9.257, 7.803, 20.027], [2.021, 3.365, 16.434], [6.002, 5.177, 19.616], [9.302, 0.078, 19.912], [2.353, 9.546, 23.799], [4.038, 4.973, 18.128], [2.35, 2.862, 22.274], [2.421, 3.842, 18.423], [5.85, 8.111, 22.279], [9.48, 9.045, 18.42], [4.101, 6.707, 21.793], [5.812, 2.479, 20.115], [9.352, 9.542, 23.804], [7.6, 9.229, 21.986], [2.35, 1.486, 23.746], [5.902, 7.817, 20.045], [2.393, 0.013, 19.965], [4.103, 0.196, 23.371], [2.332, 8.997, 18.605], [9.412, 3.746, 18.348], [2.351, 6.736, 23.749], [0.601, 9.229, 21.983], [0.604, 6.708, 21.792], [7.623, 9.906, 18.118], [0.601, 3.979, 21.981], [5.851, 2.862, 22.274], [7.602, 0.195, 23.372], [2.349, 4.294, 23.8], [7.599, 6.709, 21.793], [4.097, 2.398, 18.086], [4.1, 1.458, 21.79], [7.601, 5.446, 23.372], [0.603, 1.457, 21.788], [9.351, 2.862, 22.273], [0.763, 7.692, 18.26], [5.852, 4.29, 23.803], [5.778, 10.486, 19.683], [4.101, 5.446, 23.374], [7.602, 1.458, 21.789], [5.729, 8.981, 18.215], [0.602, 5.445, 23.371], [9.352, 6.732, 23.746], [0.587, 1.103, 19.734], [4.101, 3.98, 21.985], [2.38, 5.315, 19.965], [9.351, 8.111, 22.278], [3.988, 10.237, 17.893], [4.104, 9.232, 21.982], [9.351, 1.482, 23.742], [0.603, 10.15, 18.239], [2.352, 8.112, 22.276], [4.112, 1.169, 19.684], [0.602, 0.196, 23.37], [2.379, 7.805, 20.212], [4.124, 6.354, 19.66], [4.002, 7.752, 18.24], [5.85, 9.54, 23.808], [4.197, 2.586, 13.922], [9.352, 4.292, 23.801], [2.328, 2.567, 20.071], [5.691, 3.67, 18.139], [7.62, 2.633, 18.224], [0.615, 6.324, 19.675], [5.852, 1.48, 23.741], [7.602, 3.98, 21.984], [5.848, 6.731, 23.748], [8.56, 8.678, 13.723], [0.134, 1.192, 12.054], [1.1, 2.13, 16.457], [6.037, 8.085, 13.681], [9.478, 2.614, 20.08], [7.337, 6.71, 15.383], [5.648, 4.748, 15.037], [3.512, 0.539, 16.579], [9.169, 7.807, 16.721], [5.384, 8.057, 12.116], [4.988, 6.211, 14.994], [5.687, 8.454, 16.138], [5.89, 7.413, 15.064], [9.166, 5.242, 19.714], [1.152, 0.274, 12.643], [8.6, 5.29, 17.028], [2.001, 0.899, 16.543], [8.148, 6.703, 16.724], [10.347, 2.113, 15.694], [0.504, 9.579, 13.371], [5.996, 4.068, 16.304], [7.226, 9.279, 13.541]]}, "structure_after_r2SCAN": {"cell_angstrom": [10.5, 10.5, 29.0], "elements": "Si Si O O O Si O Si Si O O Si O O Si O O O O O O Si O O Si Si Si Si O O O Si O O O O Si O Si O O O O O Si O O O Si O O Si O Si O O Si O O O Si O Si O O O O O Si O Si O Hf O Hf O O O O O O O O O Hf Hf Hf Hf O O O O O O O Hf Hf Hf O O O O O Hf Hf O O O O Hf O Hf O O O Hf O Hf Hf O Hf O O Hf O O O O Hf Hf Hf O Hf O O O O O Hf O Hf O O O O O P O O O Be Be O Be O O P O P O O P O O O Be", "tags": "1101001110111000010010110100001001100010000000110111110001011111001110111111111111212121212221121122212222212222121221221212122121211121211112221111111111111111111111", "positions_angstrom": [[10.136, 5.566, 12.319], [5.739, 7.519, 9.533], [6.332, 1.3, 5.192], [3.735, 4.116, 11.839], [5.314, 8.679, 8.4], [4.929, 1.329, 6.046], [3.818, 8.419, 11.845], [8.649, 4.3, 10.398], [3.565, 1.046, 13.921], [9.841, 3.925, 6.92], [7.324, 4.395, 11.345], [7.009, 1.22, 12.171], [5.712, 2.179, 11.733], [1.359, 10.039, 5.439], [8.41, 9.022, 7.386], [3.289, 8.158, 5.619], [5.456, 6.79, 6.416], [9.539, 5.608, 10.792], [3.045, 9.826, 7.632], [9.927, 9.384, 6.957], [4.502, 6.528, 9.962], [8.284, 3.799, 7.381], [10.054, 0.698, 9.71], [0.243, 4.308, 18.084], [10.483, 0.13, 6.084], [9.692, 8.561, 12.781], [7.74, 1.018, 5.967], [6.879, 6.454, 7.11], [4.402, 2.863, 6.126], [0.426, 1.409, 6.954], [1.697, 2.649, 11.032], [3.821, 6.833, 6.398], [3.861, 0.31, 5.356], [6.044, 4.164, 13.469], [8.964, 4.819, 13.297], [8.003, 7.577, 6.781], [0.567, 2.962, 7.346], [3.082, 6.84, 7.877], [0.201, 2.119, 10.37], [7.867, 2.301, 6.953], [8.279, 9.181, 8.978], [9.19, 0.723, 5.213], [6.716, 6.516, 8.729], [3.444, 5.372, 5.772], [4.472, 10.071, 8.405], [1.948, 3.514, 6.771], [7.871, 2.341, 13.041], [4.096, 10.405, 9.966], [2.856, 9.693, 6.002], [10.344, 7.082, 12.82], [9.503, 3.066, 10.958], [3.412, 5.77, 9.06], [6.281, 8.052, 10.946], [7.665, 3.926, 12.846], [8.104, 3.951, 8.973], [0.556, 2.949, 8.964], [3.469, 4.04, 6.722], [1.895, 10.185, 11.482], [7.447, 10.14, 6.748], [6.64, 0.025, 13.149], [4.854, 3.237, 12.579], [4.086, 0.353, 12.585], [2.161, 4.178, 11.288], [1.089, 4.832, 12.357], [3.98, 4.497, 8.227], [5.157, 0.792, 7.58], [2.236, 5.22, 10.036], [7.693, 0.613, 10.83], [3.531, 9.908, 11.396], [7.414, 4.981, 6.685], [8.87, 10.166, 10.178], [9.41, 9.1, 11.292], [7.138, 5.816, 19.632], [3.958, 0.426, 15.322], [7.17, 0.591, 19.437], [1.91, 0.992, 13.685], [0.378, 1.819, 18.042], [6.841, 6.604, 17.719], [8.878, 7.214, 19.888], [1.664, 2.949, 16.29], [5.611, 4.612, 19.426], [8.922, -0.512, 19.804], [1.967, 8.94, 23.638], [3.628, 4.432, 18.011], [1.965, 2.256, 22.113], [2.017, 3.326, 18.352], [5.465, 7.505, 22.118], [9.095, 8.503, 18.291], [3.716, 6.102, 21.632], [5.408, 1.92, 19.945], [8.967, 8.937, 23.643], [7.215, 8.624, 21.826], [1.965, 0.88, 23.585], [5.506, 7.246, 19.889], [1.998, -0.554, 19.828], [3.718, -0.409, 23.21], [1.95, 8.457, 18.44], [9.05, 3.129, 17.944], [1.966, 6.131, 23.588], [0.216, 8.624, 21.822], [0.218, 6.103, 21.631], [7.253, 9.42, 18.011], [0.215, 3.374, 21.82], [5.466, 2.257, 22.113], [7.217, -0.41, 23.211], [1.963, 3.689, 23.639], [7.214, 6.104, 21.632], [3.658, 1.825, 17.867], [3.714, 0.853, 21.629], [7.216, 4.84, 23.211], [0.218, 0.852, 21.627], [8.966, 2.256, 22.112], [0.373, 7.146, 18.151], [5.467, 3.685, 23.642], [5.385, 9.944, 19.535], [3.715, 4.84, 23.214], [7.217, 0.852, 21.628], [5.344, 8.481, 18.07], [0.216, 4.84, 23.21], [8.966, 6.127, 23.586], [0.183, 0.516, 19.604], [3.716, 3.374, 21.825], [1.958, 4.787, 19.83], [8.966, 7.506, 22.117], [3.539, 9.75, 17.736], [3.719, 8.627, 21.821], [8.966, 0.876, 23.581], [0.21, 9.62, 18.071], [1.967, 7.507, 22.116], [3.716, 0.618, 19.517], [0.217, -0.409, 23.209], [2.046, 7.266, 20.05], [3.73, 5.834, 19.489], [3.641, 7.235, 18.065], [5.465, 8.934, 23.647], [4.091, 2.59, 13.868], [8.966, 3.687, 23.64], [2.01, 2.017, 19.982], [5.285, 3.148, 17.922], [7.2, 2.115, 18.021], [0.153, 5.743, 19.5], [5.467, 0.874, 23.58], [7.216, 3.374, 21.823], [5.463, 6.126, 23.588], [8.434, 8.607, 13.743], [0.002, 1.183, 12.072], [0.706, 1.769, 16.402], [5.874, 7.914, 13.581], [9.066, 2.014, 19.832], [7.022, 6.345, 15.198], [5.381, 4.541, 14.908], [3.114, 0.327, 16.547], [8.85, 7.335, 16.566], [5.232, 7.985, 12.016], [4.671, 5.993, 14.797], [5.427, 8.14, 16.016], [5.625, 7.152, 14.885], [8.718, 4.648, 19.406], [1.027, 0.264, 12.63], [8.306, 4.807, 16.727], [1.492, 0.484, 16.27], [7.835, 6.226, 16.528], [9.764, 2.057, 16.014], [0.391, 9.573, 13.394], [5.642, 3.842, 16.211], [7.093, 9.163, 13.462]]}, "run_times": ["melt and quench of 2 cells with the learned potential PET-MAD, 64 runs (166 atoms): 2,256 to 5,092 s each on 4 vCPUs (AMD EPYC, Intel Xeon).", "r²SCAN relaxation, 126 runs (166 atoms): 120 to 810 s each on 16 vCPUs (AMD EPYC, Intel Xeon).", "HSE06 single point, 4 runs (166 atoms): 592 to 668 s each on 16 vCPUs (AMD EPYC, Intel Xeon)."]}